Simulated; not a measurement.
{"material": "amorphous In₀.₆Y₀.₄O₁.₅ on GaN", "family": "amorphous insulators on GaN and silicon carbide", "design": {"channel": "GaN", "host": "In", "guest": "Y", "share": 0.4, "nitrogen": 0}, "what": "one periodic stack of amorphous In₀.₆Y₀.₄O₁.₅ and GaN(0001), with two interfaces", "formula": "Ga120In28Y18H18N120O78", "method": "Quenched from the melt with the learned potential PET-MAD, and partly relaxed in r²SCAN with the channel's inner planes held. The barriers use this stack's line-up, HSE06 edges for the channel, and dielectric-dependent PBE0 edges for the vibrating glass. The channel is two mirrored halves, whose backs are capped with hydrogen and face each other across a gap.", "check_against_measurements": {"summary": "Barriers for holes were compared with 18 photoemission values from three groups, mostly of simple oxides on GaN. A change of insulator within one group's values was 0.63 eV off, against 1.03 eV for predicting no change, but among the metal oxides alone it was hardly better than predicting no change. Barriers for electrons failed the same check (1.6 eV off, no better than no change), and oxynitrides, the interface's own dipole and the other properties are unchecked.", "properties": {"barrier for holes": {"bar": "missed, with an error in a change of 0.63 eV, where 0.5 was allowed and predicting no change gives 1.03", "least_change_taken_as_resolved": "0.65 eV"}}, "failed": {"barrier for electrons": "an error in a change of 1.63 eV, against a bar of 0.50 and 1.60 for predicting no change"}}, "known_limit": "Against 12 measured cases on GaN and SiC, ten of this method's conduction edges were within about 0.8 eV, as often high as low. MgO's was about 3 eV too low, and that of an oxide of Al and Ti 1.5 eV too high. So a change in the barrier for electrons between insulators was no better than predicting none.", "caveats": ["By our own rule, a cell is partly crystallised if its cations' strongest Bragg peak is over half a perfect crystal's. Glassy ones have 0.15 to 0.4 of it, and some lie between.", "The hybrid's gaps of these glasses can miss those of real films by about 2 eV either way. Silica's is 9.9 eV against a measured 8.9 (Afanas'ev and Stesmans, 2000), and MgO's barriers on GaN are 2.3 eV for holes and 0.1 for electrons, against a measured 1.2 and 2.8 (Supardan and colleagues, 2019)."], "quench_ps": 13.8, "partly_crystallised": false, "strongest_bragg_peak_of_the_cations": 0.309, "barriers_ev": {"electrons": -1.291, "holes": 1.889}, "r2scan_gap_at_one_k_point_ev": 1.218, "largest_force_left_ev_angstrom": 0.083, "structure_from_learned_potential": {"lattice_angstrom": [[9.567, 5.524, 0.0], [-9.567, 5.524, 0.0], [0.0, 0.0, 47.958]], "sites_fractional": [["Ga", 0.0059, 0.4952, 0.5859], ["Ga", 0.1648, 0.8288, 0.5849], ["Ga", 0.0002, 0.9935, 0.5861], ["Ga", 0.1635, 0.3262, 0.5827], ["Ga", 0.3367, 0.6727, 0.5841], ["Ga", 0.3328, 0.1651, 0.5864], ["Ga", 0.4975, 0.4987, 0.5849], ["Ga", 0.6704, 0.8343, 0.5847], ["Ga", 0.5021, 0.0037, 0.5854], ["Ga", 0.6677, 0.3333, 0.5874], ["Ga", 0.8347, 0.6642, 0.5851], ["Ga", 0.8308, 0.1657, 0.5853], ["N", 0.1675, 0.6653, 0.5711], ["N", 0.3325, 0.9979, 0.5724], ["N", 0.1672, 0.1606, 0.5713], ["N", 0.3316, 0.4998, 0.5717], ["N", 0.5052, 0.8385, 0.5715], ["N", 0.5002, 0.3326, 0.5726], ["N", 0.6669, 0.6645, 0.572], ["N", 0.8356, 0.0008, 0.5719], ["N", 0.6667, 0.1685, 0.5719], ["N", 0.8363, 0.497, 0.5728], ["N", 0.9994, 0.8292, 0.5713], ["N", 0.9977, 0.3286, 0.5709], ["Ga", 0.1663, 0.6664, 0.5309], ["Ga", 0.3332, 0.9998, 0.5315], ["Ga", 0.1668, 0.165, 0.531], ["Ga", 0.3333, 0.5002, 0.531], ["Ga", 0.501, 0.8345, 0.531], ["Ga", 0.5002, 0.3329, 0.5317], ["Ga", 0.6669, 0.6664, 0.5312], ["Ga", 0.8342, 0.0006, 0.5314], ["Ga", 0.6668, 0.1673, 0.5313], ["Ga", 0.8337, 0.4991, 0.5319], ["Ga", 1.0, 0.833, 0.531], ["Ga", 0.9992, 0.3329, 0.5307], ["N", 0.0, 0.5, 0.5175], ["N", 0.1667, 0.8333, 0.5175], ["N", 0.0, 0.0, 0.5175], ["N", 0.1667, 0.3333, 0.5175], ["N", 0.3333, 0.6667, 0.5175], ["N", 0.3333, 0.1667, 0.5175], ["N", 0.5, 0.5, 0.5175], ["N", 0.6667, 0.8333, 0.5175], ["N", 0.5, 0.0, 0.5175], ["N", 0.6667, 0.3333, 0.5175], ["N", 0.8333, 0.6667, 0.5175], ["N", 0.8333, 0.1667, 0.5175], ["Ga", 0.0, 0.5, 0.4767], ["Ga", 0.1667, 0.8333, 0.4767], ["Ga", 0.0, 0.0, 0.4767], ["Ga", 0.1667, 0.3333, 0.4767], ["Ga", 0.3333, 0.6667, 0.4767], ["Ga", 0.3333, 0.1667, 0.4767], ["Ga", 0.5, 0.5, 0.4767], ["Ga", 0.6667, 0.8333, 0.4767], ["Ga", 0.5, 0.0, 0.4767], ["Ga", 0.6667, 0.3333, 0.4767], ["Ga", 0.8333, 0.6667, 0.4767], ["Ga", 0.8333, 0.1667, 0.4767], ["N", 0.1667, 0.6667, 0.4634], ["N", 0.3333, 1.0, 0.4634], ["N", 0.1667, 0.1667, 0.4634], ["N", 0.3333, 0.5, 0.4634], ["N", 0.5, 0.8333, 0.4634], ["N", 0.5, 0.3333, 0.4634], ["N", 0.6667, 0.6667, 0.4634], ["N", 0.8333, 1.0, 0.4634], ["N", 0.6667, 0.1667, 0.4634], ["N", 0.8333, 0.5, 0.4634], ["N", 0.0, 0.8333, 0.4634], ["N", 1.0, 0.3333, 0.4634], ["Ga", 0.1667, 0.6667, 0.4226], ["Ga", 0.3333, 1.0, 0.4226], ["Ga", 0.1667, 0.1667, 0.4226], ["Ga", 0.3333, 0.5, 0.4226], ["Ga", 0.5, 0.8333, 0.4226], ["Ga", 0.5, 0.3333, 0.4226], ["Ga", 0.6667, 0.6667, 0.4226], ["Ga", 0.8333, 1.0, 0.4226], ["Ga", 0.6667, 0.1667, 0.4226], ["Ga", 0.8333, 0.5, 0.4226], ["Ga", 0.0, 0.8333, 0.4226], ["Ga", 1.0, 0.3333, 0.4226], ["N", 0.0, 0.5, 0.4092], ["N", 0.1667, 0.8333, 0.4092], ["N", 0.0, 0.0, 0.4092], ["N", 0.1667, 0.3333, 0.4092], ["N", 0.3333, 0.6667, 0.4092], ["N", 0.3333, 0.1667, 0.4092], ["N", 0.5, 0.5, 0.4092], ["N", 0.6667, 0.8333, 0.4092], ["N", 0.5, 0.0, 0.4092], ["N", 0.6667, 0.3333, 0.4092], ["N", 0.8333, 0.6667, 0.4092], ["N", 0.8333, 0.1667, 0.4092], ["Ga", 0.0, 0.5, 0.3684], ["Ga", 0.1667, 0.8333, 0.3684], ["Ga", 0.0, 0.0, 0.3684], ["Ga", 0.1667, 0.3333, 0.3684], ["Ga", 0.3333, 0.6667, 0.3684], ["Ga", 0.3333, 0.1667, 0.3684], ["Ga", 0.5, 0.5, 0.3684], ["Ga", 0.6667, 0.8333, 0.3684], ["Ga", 0.5, 0.0, 0.3684], ["Ga", 0.6667, 0.3333, 0.3684], ["Ga", 0.8333, 0.6667, 0.3684], ["Ga", 0.8333, 0.1667, 0.3684], ["N", 0.1667, 0.6667, 0.3551], ["N", 0.3333, 1.0, 0.3551], ["N", 0.1667, 0.1667, 0.3551], ["N", 0.3333, 0.5, 0.3551], ["N", 0.5, 0.8333, 0.3551], ["N", 0.5, 0.3333, 0.3551], ["N", 0.6667, 0.6667, 0.3551], ["N", 0.8333, 1.0, 0.3551], ["N", 0.6667, 0.1667, 0.3551], ["N", 0.8333, 0.5, 0.3551], ["N", 0.0, 0.8333, 0.3551], ["N", 1.0, 0.3333, 0.3551], ["H", 0.3333, 1.0, 0.3338], ["H", 0.1667, 0.1667, 0.3338], ["H", 0.3333, 0.5, 0.3338], ["H", 0.5, 0.8333, 0.3338], ["H", 0.6667, 0.6667, 0.3338], ["H", 0.6667, 0.1667, 0.3338], ["H", 0.8333, 0.5, 0.3338], ["H", 0.0, 0.8333, 0.3338], ["H", 1.0, 0.3333, 0.3338], ["Ga", 0.0007, 0.502, 0.9982], ["Ga", 0.1663, 0.8354, 0.0004], ["Ga", 0.9996, 0.0031, 0.9992], ["Ga", 0.1708, 0.3364, 0.9965], ["Ga", 0.3363, 0.6698, 0.0002], ["Ga", 0.3308, 0.1666, 0.0017], ["Ga", 0.5049, 0.4956, 1.0], ["Ga", 0.6651, 0.8355, 1.0], ["Ga", 0.5044, 0.0063, 0.9999], ["Ga", 0.673, 0.3375, 0.0007], ["Ga", 0.8333, 0.6693, 0.9985], ["Ga", 0.8356, 0.17, 0.9997], ["N", 0.1672, 0.6679, 0.0128], ["N", 0.3344, 0.9999, 0.0136], ["N", 0.1645, 0.1699, 0.0133], ["N", 0.3364, 0.5007, 0.0123], ["N", 0.5004, 0.8376, 0.0137], ["N", 0.5022, 0.3302, 0.0143], ["N", 0.6669, 0.6682, 0.0129], ["N", 0.8339, 0.0025, 0.0131], ["N", 0.6707, 0.1695, 0.0138], ["N", 0.837, 0.5058, 0.0134], ["N", 0.0002, 0.8367, 0.013], ["N", 0.0042, 0.3367, 0.012], ["Ga", 0.1665, 0.6665, 0.0536], ["Ga", 0.3337, 0.9997, 0.0541], ["Ga", 0.1658, 0.1675, 0.0537], ["Ga", 0.3333, 0.4994, 0.0532], ["Ga", 0.5002, 0.834, 0.054], ["Ga", 0.5006, 0.3331, 0.0544], ["Ga", 0.667, 0.6669, 0.0536], ["Ga", 0.8336, 0.0005, 0.0537], ["Ga", 0.6673, 0.1669, 0.0541], ["Ga", 0.8344, 0.5013, 0.0537], ["Ga", 0.9997, 0.8338, 0.0536], ["Ga", 0.0013, 0.3341, 0.053], ["N", 0.0, 0.5, 0.0675], ["N", 0.1667, 0.8333, 0.0675], ["N", 0.0, 0.0, 0.0675], ["N", 0.1667, 0.3333, 0.0675], ["N", 0.3333, 0.6667, 0.0675], ["N", 0.3333, 0.1667, 0.0675], ["N", 0.5, 0.5, 0.0675], ["N", 0.6667, 0.8333, 0.0675], ["N", 0.5, 0.0, 0.0675], ["N", 0.6667, 0.3333, 0.0675], ["N", 0.8333, 0.6667, 0.0675], ["N", 0.8333, 0.1667, 0.0675], ["Ga", 0.0, 0.5, 0.1083], ["Ga", 0.1667, 0.8333, 0.1083], ["Ga", 0.0, 0.0, 0.1083], ["Ga", 0.1667, 0.3333, 0.1083], ["Ga", 0.3333, 0.6667, 0.1083], ["Ga", 0.3333, 0.1667, 0.1083], ["Ga", 0.5, 0.5, 0.1083], ["Ga", 0.6667, 0.8333, 0.1083], ["Ga", 0.5, 0.0, 0.1083], ["Ga", 0.6667, 0.3333, 0.1083], ["Ga", 0.8333, 0.6667, 0.1083], ["Ga", 0.8333, 0.1667, 0.1083], ["N", 0.1667, 0.6667, 0.1217], ["N", 0.3333, 1.0, 0.1217], ["N", 0.1667, 0.1667, 0.1217], ["N", 0.3333, 0.5, 0.1217], ["N", 0.5, 0.8333, 0.1217], ["N", 0.5, 0.3333, 0.1217], ["N", 0.6667, 0.6667, 0.1217], ["N", 0.8333, 1.0, 0.1217], ["N", 0.6667, 0.1667, 0.1217], ["N", 0.8333, 0.5, 0.1217], ["N", 0.0, 0.8333, 0.1217], ["N", 1.0, 0.3333, 0.1217], ["Ga", 0.1667, 0.6667, 0.1625], ["Ga", 0.3333, 1.0, 0.1625], ["Ga", 0.1667, 0.1667, 0.1625], ["Ga", 0.3333, 0.5, 0.1625], ["Ga", 0.5, 0.8333, 0.1625], ["Ga", 0.5, 0.3333, 0.1625], ["Ga", 0.6667, 0.6667, 0.1625], ["Ga", 0.8333, 1.0, 0.1625], ["Ga", 0.6667, 0.1667, 0.1625], ["Ga", 0.8333, 0.5, 0.1625], ["Ga", 0.0, 0.8333, 0.1625], ["Ga", 1.0, 0.3333, 0.1625], ["N", 0.0, 0.5, 0.1758], ["N", 0.1667, 0.8333, 0.1758], ["N", 0.0, 0.0, 0.1758], ["N", 0.1667, 0.3333, 0.1758], ["N", 0.3333, 0.6667, 0.1758], ["N", 0.3333, 0.1667, 0.1758], ["N", 0.5, 0.5, 0.1758], ["N", 0.6667, 0.8333, 0.1758], ["N", 0.5, 0.0, 0.1758], ["N", 0.6667, 0.3333, 0.1758], ["N", 0.8333, 0.6667, 0.1758], ["N", 0.8333, 0.1667, 0.1758], ["Ga", 0.0, 0.5, 0.2166], ["Ga", 0.1667, 0.8333, 0.2166], ["Ga", 0.0, 0.0, 0.2166], ["Ga", 0.1667, 0.3333, 0.2166], ["Ga", 0.3333, 0.6667, 0.2166], ["Ga", 0.3333, 0.1667, 0.2166], ["Ga", 0.5, 0.5, 0.2166], ["Ga", 0.6667, 0.8333, 0.2166], ["Ga", 0.5, 0.0, 0.2166], ["Ga", 0.6667, 0.3333, 0.2166], ["Ga", 0.8333, 0.6667, 0.2166], ["Ga", 0.8333, 0.1667, 0.2166], ["N", 0.1667, 0.6667, 0.23], ["N", 0.3333, 1.0, 0.23], ["N", 0.1667, 0.1667, 0.23], ["N", 0.3333, 0.5, 0.23], ["N", 0.5, 0.8333, 0.23], ["N", 0.5, 0.3333, 0.23], ["N", 0.6667, 0.6667, 0.23], ["N", 0.8333, 1.0, 0.23], ["N", 0.6667, 0.1667, 0.23], ["N", 0.8333, 0.5, 0.23], ["N", 0.0, 0.8333, 0.23], ["N", 1.0, 0.3333, 0.23], ["H", 0.3333, 1.0, 0.2512], ["H", 0.1667, 0.1667, 0.2512], ["H", 0.3333, 0.5, 0.2512], ["H", 0.5, 0.8333, 0.2512], ["H", 0.6667, 0.6667, 0.2512], ["H", 0.6667, 0.1667, 0.2512], ["H", 0.8333, 0.5, 0.2512], ["H", 0.0, 0.8333, 0.2512], ["H", 1.0, 0.3333, 0.2512], ["O", 0.5106, 0.9046, 0.9051], ["O", 0.6632, 0.8477, 0.962], ["O", 0.2268, 0.5306, 0.6837], ["O", 0.9755, 0.9576, 0.7192], ["Y", 0.3742, 0.2012, 0.8235], ["O", 0.0317, 0.2015, 0.6817], ["Y", 0.2799, 0.496, 0.6433], ["In", 0.3084, 0.979, 0.6458], ["O", 0.5232, 0.6958, 0.6745], ["O", 0.5055, 0.4658, 0.9623], ["O", 0.6437, 0.2203, 0.9072], ["O", 0.6593, 0.3269, 0.6259], ["O", 0.3354, 0.0337, 0.9138], ["O", 0.6132, 0.7287, 0.8413], ["In", 0.9439, 0.5363, 0.8242], ["O", 0.3169, 0.1576, 0.9639], ["In", 0.1999, 0.1866, 0.7026], ["Y", 0.0302, 0.426, 0.7029], ["O", 0.9938, 0.9786, 0.6238], ["O", 0.8332, 0.6573, 0.6239], ["O", 0.2677, 0.5119, 0.7886], ["O", 0.2248, 0.3606, 0.7299], ["O", 0.4517, 0.8759, 0.8463], ["In", 0.6853, 0.3995, 0.8786], ["Y", 0.392, 0.5345, 0.9405], ["O", 0.3099, 0.033, 0.794], ["O", 0.2271, 0.2508, 0.8456], ["Y", 0.4921, 0.7319, 0.8781], ["In", 0.6691, 0.6653, 0.6447], ["Y", 0.7843, 0.7159, 0.8193], ["O", 0.6894, 0.0108, 0.6772], ["O", 0.3403, 0.3477, 0.6746], ["O", 0.1565, 0.8277, 0.7416], ["In", 0.6978, 0.197, 0.6535], ["O", 0.4858, 0.4985, 0.624], ["O", 0.0845, 0.5244, 0.8488], ["In", 0.5255, 0.8418, 0.7047], ["O", 0.9323, 0.9307, 0.8375], ["O", 0.5059, 0.0153, 0.6248], ["In", 0.9478, 0.0821, 0.8102], ["Y", 0.1968, 0.4296, 0.8303], ["O", 0.8423, 0.6884, 0.9604], ["O", 0.8289, 0.0083, 0.9141], ["O", 0.0681, 0.5296, 0.7461], ["O", 0.5136, 0.0239, 0.961], ["O", 0.7054, 0.9122, 0.7325], ["O", 0.685, 0.3392, 0.9626], ["O", 0.0031, 0.2948, 0.81], ["In", 0.833, 0.3397, 0.9352], ["O", 0.4726, 0.952, 0.7342], ["O", 0.8375, 0.1772, 0.9603], ["O", 0.6695, 0.2739, 0.7439], ["O", 0.5462, 0.2404, 0.8508], ["Y", 0.4537, 0.5361, 0.7677], ["O", 0.3497, 0.6791, 0.9618], ["In", 0.0089, 0.181, 0.9348], ["O", 0.7467, 0.0245, 0.7953], ["Y", 0.2862, 0.7287, 0.7558], ["Y", 0.4673, 0.0484, 0.8788], ["O", 0.872, 0.4985, 0.9028], ["O", 0.0367, 0.4959, 0.6237], ["Y", 0.682, 0.0858, 0.7557], ["Y", 0.083, 0.3338, 0.7644], ["O", 0.8137, 0.5252, 0.7903], ["O", 0.1641, 0.8387, 0.9611], ["O", 0.9975, 0.8516, 0.9094], ["In", 0.7989, 0.8015, 0.7486], ["O", 0.4251, 0.8417, 0.789], ["Y", 0.7817, 0.8045, 0.9317], ["O", 0.555, 0.4751, 0.735], ["O", 0.8249, 0.1637, 0.6242], ["O", 0.2939, 0.5081, 0.8798], ["O", 0.1861, 0.6952, 0.9093], ["O", 0.1817, 0.3451, 0.9575], ["O", 0.262, 0.9894, 0.8519], ["O", 0.1142, 0.6961, 0.8001], ["O", 0.9488, 0.8334, 0.7795], ["O", 0.4218, 0.665, 0.7334], ["O", 0.1564, 0.8158, 0.6236], ["In", 0.2922, 0.8686, 0.8192], ["O", 0.3966, 0.8948, 0.6767], ["In", 0.6214, 0.3875, 0.7689], ["Y", 0.3419, 0.8446, 0.9375], ["O", 0.3012, 0.133, 0.733], ["In", 0.3971, 0.5111, 0.7033], ["In", 0.0429, 0.8184, 0.7043], ["O", 0.1554, 0.3095, 0.6206], ["In", 0.1627, 0.0101, 0.9385], ["O", 0.9934, 0.6334, 0.6849], ["In", 0.9793, 0.6553, 0.7629], ["In", 0.5792, 0.8488, 0.8131], ["In", 0.6688, 0.0104, 0.9368], ["In", 0.9912, 0.6326, 0.6422], ["O", 0.4781, 0.3854, 0.7957], ["O", 0.8, 0.5629, 0.8475], ["O", 0.9789, 0.316, 0.9091], ["In", 0.9883, 0.1419, 0.6397], ["O", 0.3569, 0.6914, 0.622], ["O", 0.1518, 0.1544, 0.9052], ["Y", 0.7143, 0.4364, 0.7045], ["O", 0.9957, 0.0089, 0.9601], ["O", 0.3409, 0.1596, 0.6251], ["Y", 0.993, 0.6695, 0.934], ["Y", 0.4995, 0.2549, 0.9387], ["In", 0.3102, 0.3273, 0.8852], ["In", 0.4924, 0.3324, 0.6486], ["O", 0.6496, 0.715, 0.7831], ["O", 0.6716, 0.8292, 0.6234], ["In", 0.4011, 0.0534, 0.7077], ["O", 0.1049, 0.1498, 0.7805], ["O", 0.8305, 0.3439, 0.6832], ["In", 0.0837, 0.5055, 0.8915], ["O", 0.2075, 0.9984, 0.6829], ["O", 0.8971, 0.2107, 0.7361], ["O", 0.8495, 0.656, 0.7298], ["O", 0.5716, 0.6738, 0.912], ["O", 0.4999, 0.3766, 0.9004], ["In", 0.5197, 0.8539, 0.6448], ["Y", 0.0808, 0.9832, 0.8728], ["In", 0.1585, 0.0057, 0.7645], ["O", 0.5361, 0.2145, 0.6803], ["O", 0.6451, 0.5153, 0.6725], ["O", 0.9903, 0.5067, 0.9601], ["In", 0.86, 0.0585, 0.7048]]}, "structure_after_r2scan": {"lattice_angstrom": [[9.567, 5.524, 0.0], [-9.567, 5.524, 0.0], [0.0, 0.0, 47.958]], "sites_fractional": [["Ga", 0.005, 0.4948, 0.5858], ["Ga", 0.1631, 0.8279, 0.5849], ["Ga", 0.9994, 0.9934, 0.5859], ["Ga", 0.1626, 0.326, 0.5827], ["Ga", 0.3359, 0.6727, 0.5839], ["Ga", 0.3314, 0.164, 0.5862], ["Ga", 0.4954, 0.4978, 0.5848], ["Ga", 0.6696, 0.8341, 0.5848], ["Ga", 0.5009, 0.0034, 0.5854], ["Ga", 0.6664, 0.3334, 0.5872], ["Ga", 0.8328, 0.6639, 0.5849], ["Ga", 0.8293, 0.1652, 0.5851], ["N", 0.1666, 0.665, 0.5711], ["N", 0.3313, 0.997, 0.5725], ["N", 0.1664, 0.1608, 0.5713], ["N", 0.3302, 0.4998, 0.5718], ["N", 0.5046, 0.8385, 0.5716], ["N", 0.499, 0.3321, 0.5726], ["N", 0.6651, 0.6642, 0.5721], ["N", 0.8346, 0.0004, 0.5719], ["N", 0.6654, 0.1683, 0.572], ["N", 0.8354, 0.497, 0.5729], ["N", 0.9983, 0.8289, 0.5714], ["N", 0.9967, 0.3281, 0.571], ["Ga", 0.1662, 0.6664, 0.5308], ["Ga", 0.333, 0.9997, 0.5314], ["Ga", 0.1667, 0.1652, 0.5309], ["Ga", 0.3331, 0.5002, 0.5309], ["Ga", 0.501, 0.8347, 0.5309], ["Ga", 0.5001, 0.3329, 0.5315], ["Ga", 0.6667, 0.6665, 0.5311], ["Ga", 0.834, 0.0005, 0.5312], ["Ga", 0.6667, 0.1673, 0.5312], ["Ga", 0.8336, 0.4992, 0.5317], ["Ga", 0.9999, 0.8331, 0.5309], ["Ga", 0.9991, 0.3329, 0.5307], ["N", 0.0, 0.5, 0.5175], ["N", 0.1667, 0.8333, 0.5175], ["N", 0.0, 0.0, 0.5175], ["N", 0.1667, 0.3333, 0.5175], ["N", 0.3333, 0.6667, 0.5175], ["N", 0.3333, 0.1667, 0.5175], ["N", 0.5, 0.5, 0.5175], ["N", 0.6667, 0.8333, 0.5175], ["N", 0.5, 0.0, 0.5175], ["N", 0.6667, 0.3333, 0.5175], ["N", 0.8333, 0.6667, 0.5175], ["N", 0.8333, 0.1667, 0.5175], ["Ga", 0.0, 0.5, 0.4767], ["Ga", 0.1667, 0.8333, 0.4767], ["Ga", 0.0, 0.0, 0.4767], ["Ga", 0.1667, 0.3333, 0.4767], ["Ga", 0.3333, 0.6667, 0.4767], ["Ga", 0.3333, 0.1667, 0.4767], ["Ga", 0.5, 0.5, 0.4767], ["Ga", 0.6667, 0.8333, 0.4767], ["Ga", 0.5, 0.0, 0.4767], ["Ga", 0.6667, 0.3333, 0.4767], ["Ga", 0.8333, 0.6667, 0.4767], ["Ga", 0.8333, 0.1667, 0.4767], ["N", 0.1667, 0.6667, 0.4634], ["N", 0.3333, 1.0, 0.4634], ["N", 0.1667, 0.1667, 0.4634], ["N", 0.3333, 0.5, 0.4634], ["N", 0.5, 0.8333, 0.4634], ["N", 0.5, 0.3333, 0.4634], ["N", 0.6667, 0.6667, 0.4634], ["N", 0.8333, 1.0, 0.4634], ["N", 0.6667, 0.1667, 0.4634], ["N", 0.8333, 0.5, 0.4634], ["N", 0.0, 0.8333, 0.4634], ["N", 1.0, 0.3333, 0.4634], ["Ga", 0.1667, 0.6667, 0.4226], ["Ga", 0.3333, 1.0, 0.4226], ["Ga", 0.1667, 0.1667, 0.4226], ["Ga", 0.3333, 0.5, 0.4226], ["Ga", 0.5, 0.8333, 0.4226], ["Ga", 0.5, 0.3333, 0.4226], ["Ga", 0.6667, 0.6667, 0.4226], ["Ga", 0.8333, 1.0, 0.4226], ["Ga", 0.6667, 0.1667, 0.4226], ["Ga", 0.8333, 0.5, 0.4226], ["Ga", 0.0, 0.8333, 0.4226], ["Ga", 1.0, 0.3333, 0.4226], ["N", 0.0, 0.5, 0.4092], ["N", 0.1667, 0.8333, 0.4092], ["N", 0.0, 0.0, 0.4092], ["N", 0.1667, 0.3333, 0.4092], ["N", 0.3333, 0.6667, 0.4092], ["N", 0.3333, 0.1667, 0.4092], ["N", 0.5, 0.5, 0.4092], ["N", 0.6667, 0.8333, 0.4092], ["N", 0.5, 0.0, 0.4092], ["N", 0.6667, 0.3333, 0.4092], ["N", 0.8333, 0.6667, 0.4092], ["N", 0.8333, 0.1667, 0.4092], ["Ga", 0.0, 0.5, 0.3684], ["Ga", 0.1667, 0.8333, 0.3684], ["Ga", 0.0, 0.0, 0.3684], ["Ga", 0.1667, 0.3333, 0.3684], ["Ga", 0.3333, 0.6667, 0.3684], ["Ga", 0.3333, 0.1667, 0.3684], ["Ga", 0.5, 0.5, 0.3684], ["Ga", 0.6667, 0.8333, 0.3684], ["Ga", 0.5, 0.0, 0.3684], ["Ga", 0.6667, 0.3333, 0.3684], ["Ga", 0.8333, 0.6667, 0.3684], ["Ga", 0.8333, 0.1667, 0.3684], ["N", 0.1667, 0.6667, 0.3551], ["N", 0.3333, 1.0, 0.3551], ["N", 0.1667, 0.1667, 0.3551], ["N", 0.3333, 0.5, 0.3551], ["N", 0.5, 0.8333, 0.3551], ["N", 0.5, 0.3333, 0.3551], ["N", 0.6667, 0.6667, 0.3551], ["N", 0.8333, 1.0, 0.3551], ["N", 0.6667, 0.1667, 0.3551], ["N", 0.8333, 0.5, 0.3551], ["N", 0.0, 0.8333, 0.3551], ["N", 1.0, 0.3333, 0.3551], ["H", 0.3333, 1.0, 0.3338], ["H", 0.1667, 0.1667, 0.3338], ["H", 0.3333, 0.5, 0.3338], ["H", 0.5, 0.8333, 0.3338], ["H", 0.6667, 0.6667, 0.3338], ["H", 0.6667, 0.1667, 0.3338], ["H", 0.8333, 0.5, 0.3338], ["H", 0.0, 0.8333, 0.3338], ["H", 1.0, 0.3333, 0.3338], ["Ga", 0.9995, 0.5015, 0.9983], ["Ga", 0.1651, 0.835, 0.0007], ["Ga", 0.9987, 0.0029, 0.9995], ["Ga", 0.1691, 0.3356, 0.9971], ["Ga", 0.3355, 0.6701, 0.0006], ["Ga", 0.3297, 0.166, 0.002], ["Ga", 0.5035, 0.4953, 0.0], ["Ga", 0.6645, 0.8351, 0.0004], ["Ga", 0.5033, 0.0057, 0.0004], ["Ga", 0.6717, 0.3368, 0.001], ["Ga", 0.8325, 0.6691, 0.9987], ["Ga", 0.8341, 0.1695, 0.0001], ["N", 0.1661, 0.6676, 0.0127], ["N", 0.3333, 0.9995, 0.0137], ["N", 0.1639, 0.1696, 0.0134], ["N", 0.3355, 0.5007, 0.0122], ["N", 0.5, 0.8373, 0.0139], ["N", 0.5013, 0.33, 0.0142], ["N", 0.6661, 0.6675, 0.0129], ["N", 0.8332, 0.0025, 0.0132], ["N", 0.6698, 0.1693, 0.0139], ["N", 0.8362, 0.5055, 0.0133], ["N", 0.9993, 0.8365, 0.013], ["N", 0.0029, 0.3363, 0.012], ["Ga", 0.1662, 0.6664, 0.0537], ["Ga", 0.3336, 0.9996, 0.0543], ["Ga", 0.1656, 0.1675, 0.0539], ["Ga", 0.3332, 0.4994, 0.0534], ["Ga", 0.5001, 0.834, 0.0542], ["Ga", 0.5005, 0.3331, 0.0545], ["Ga", 0.6669, 0.6667, 0.0537], ["Ga", 0.8336, 0.0006, 0.0539], ["Ga", 0.6672, 0.1669, 0.0543], ["Ga", 0.8342, 0.5013, 0.0538], ["Ga", 0.9995, 0.8337, 0.0538], ["Ga", 0.001, 0.3341, 0.0532], ["N", 0.0, 0.5, 0.0675], ["N", 0.1667, 0.8333, 0.0675], ["N", 0.0, 0.0, 0.0675], ["N", 0.1667, 0.3333, 0.0675], ["N", 0.3333, 0.6667, 0.0675], ["N", 0.3333, 0.1667, 0.0675], ["N", 0.5, 0.5, 0.0675], ["N", 0.6667, 0.8333, 0.0675], ["N", 0.5, 0.0, 0.0675], ["N", 0.6667, 0.3333, 0.0675], ["N", 0.8333, 0.6667, 0.0675], ["N", 0.8333, 0.1667, 0.0675], ["Ga", 0.0, 0.5, 0.1083], ["Ga", 0.1667, 0.8333, 0.1083], ["Ga", 0.0, 0.0, 0.1083], ["Ga", 0.1667, 0.3333, 0.1083], ["Ga", 0.3333, 0.6667, 0.1083], ["Ga", 0.3333, 0.1667, 0.1083], ["Ga", 0.5, 0.5, 0.1083], ["Ga", 0.6667, 0.8333, 0.1083], ["Ga", 0.5, 0.0, 0.1083], ["Ga", 0.6667, 0.3333, 0.1083], ["Ga", 0.8333, 0.6667, 0.1083], ["Ga", 0.8333, 0.1667, 0.1083], ["N", 0.1667, 0.6667, 0.1217], ["N", 0.3333, 1.0, 0.1217], ["N", 0.1667, 0.1667, 0.1217], ["N", 0.3333, 0.5, 0.1217], ["N", 0.5, 0.8333, 0.1217], ["N", 0.5, 0.3333, 0.1217], ["N", 0.6667, 0.6667, 0.1217], ["N", 0.8333, 1.0, 0.1217], ["N", 0.6667, 0.1667, 0.1217], ["N", 0.8333, 0.5, 0.1217], ["N", 0.0, 0.8333, 0.1217], ["N", 1.0, 0.3333, 0.1217], ["Ga", 0.1667, 0.6667, 0.1625], ["Ga", 0.3333, 1.0, 0.1625], ["Ga", 0.1667, 0.1667, 0.1625], ["Ga", 0.3333, 0.5, 0.1625], ["Ga", 0.5, 0.8333, 0.1625], ["Ga", 0.5, 0.3333, 0.1625], ["Ga", 0.6667, 0.6667, 0.1625], ["Ga", 0.8333, 1.0, 0.1625], ["Ga", 0.6667, 0.1667, 0.1625], ["Ga", 0.8333, 0.5, 0.1625], ["Ga", 0.0, 0.8333, 0.1625], ["Ga", 1.0, 0.3333, 0.1625], ["N", 0.0, 0.5, 0.1758], ["N", 0.1667, 0.8333, 0.1758], ["N", 0.0, 0.0, 0.1758], ["N", 0.1667, 0.3333, 0.1758], ["N", 0.3333, 0.6667, 0.1758], ["N", 0.3333, 0.1667, 0.1758], ["N", 0.5, 0.5, 0.1758], ["N", 0.6667, 0.8333, 0.1758], ["N", 0.5, 0.0, 0.1758], ["N", 0.6667, 0.3333, 0.1758], ["N", 0.8333, 0.6667, 0.1758], ["N", 0.8333, 0.1667, 0.1758], ["Ga", 0.0, 0.5, 0.2166], ["Ga", 0.1667, 0.8333, 0.2166], ["Ga", 0.0, 0.0, 0.2166], ["Ga", 0.1667, 0.3333, 0.2166], ["Ga", 0.3333, 0.6667, 0.2166], ["Ga", 0.3333, 0.1667, 0.2166], ["Ga", 0.5, 0.5, 0.2166], ["Ga", 0.6667, 0.8333, 0.2166], ["Ga", 0.5, 0.0, 0.2166], ["Ga", 0.6667, 0.3333, 0.2166], ["Ga", 0.8333, 0.6667, 0.2166], ["Ga", 0.8333, 0.1667, 0.2166], ["N", 0.1667, 0.6667, 0.23], ["N", 0.3333, 1.0, 0.23], ["N", 0.1667, 0.1667, 0.23], ["N", 0.3333, 0.5, 0.23], ["N", 0.5, 0.8333, 0.23], ["N", 0.5, 0.3333, 0.23], ["N", 0.6667, 0.6667, 0.23], ["N", 0.8333, 1.0, 0.23], ["N", 0.6667, 0.1667, 0.23], ["N", 0.8333, 0.5, 0.23], ["N", 0.0, 0.8333, 0.23], ["N", 1.0, 0.3333, 0.23], ["H", 0.3333, 1.0, 0.2512], ["H", 0.1667, 0.1667, 0.2512], ["H", 0.3333, 0.5, 0.2512], ["H", 0.5, 0.8333, 0.2512], ["H", 0.6667, 0.6667, 0.2512], ["H", 0.6667, 0.1667, 0.2512], ["H", 0.8333, 0.5, 0.2512], ["H", 0.0, 0.8333, 0.2512], ["H", 1.0, 0.3333, 0.2512], ["O", 0.5065, 0.9051, 0.9051], ["O", 0.6616, 0.8452, 0.9624], ["O", 0.22, 0.5258, 0.6841], ["O", 0.9633, 0.9483, 0.7192], ["Y", 0.367, 0.1968, 0.8232], ["O", 0.0219, 0.1934, 0.6818], ["Y", 0.2768, 0.4975, 0.6434], ["In", 0.305, 0.9774, 0.6458], ["O", 0.5161, 0.6902, 0.6749], ["O", 0.4993, 0.4643, 0.9621], ["O", 0.6381, 0.221, 0.907], ["O", 0.6557, 0.3265, 0.6258], ["O", 0.3315, 0.0335, 0.9141], ["O", 0.5991, 0.7246, 0.8412], ["In", 0.9248, 0.5229, 0.824], ["O", 0.3149, 0.1554, 0.9641], ["In", 0.1917, 0.1795, 0.7022], ["Y", 0.0257, 0.4065, 0.7035], ["O", 0.9942, 0.9801, 0.6237], ["O", 0.828, 0.6563, 0.6237], ["O", 0.2535, 0.4969, 0.789], ["O", 0.2056, 0.3496, 0.7287], ["O", 0.4413, 0.8756, 0.8466], ["In", 0.6775, 0.3973, 0.8789], ["Y", 0.3837, 0.5321, 0.9408], ["O", 0.2965, 0.0243, 0.7942], ["O", 0.2223, 0.2488, 0.8454], ["Y", 0.4799, 0.7289, 0.8784], ["In", 0.6625, 0.6613, 0.6445], ["Y", 0.7727, 0.714, 0.8202], ["O", 0.6797, 0.005, 0.6776], ["O", 0.3335, 0.3414, 0.675], ["O", 0.1417, 0.8197, 0.7417], ["In", 0.6917, 0.1935, 0.6527], ["O", 0.4808, 0.4962, 0.6239], ["O", 0.0635, 0.5093, 0.849], ["In", 0.514, 0.8345, 0.7049], ["O", 0.9189, 0.9284, 0.8381], ["O", 0.5034, 0.0143, 0.6251], ["In", 0.9297, 0.0738, 0.8098], ["Y", 0.182, 0.4214, 0.8308], ["O", 0.8384, 0.6863, 0.9603], ["O", 0.8259, 0.0058, 0.9144], ["O", 0.0579, 0.5218, 0.7459], ["O", 0.5105, 0.0199, 0.9615], ["O", 0.6945, 0.9058, 0.7327], ["O", 0.6797, 0.3373, 0.9628], ["O", 0.9893, 0.2858, 0.81], ["In", 0.8276, 0.3385, 0.9355], ["O", 0.462, 0.9469, 0.7346], ["O", 0.8334, 0.1758, 0.9604], ["O", 0.6565, 0.2688, 0.7415], ["O", 0.538, 0.2381, 0.8509], ["Y", 0.4449, 0.5371, 0.7689], ["O", 0.347, 0.6796, 0.962], ["In", 0.0046, 0.1798, 0.9353], ["O", 0.7286, 0.023, 0.7952], ["Y", 0.2726, 0.7226, 0.7549], ["Y", 0.4605, 0.0473, 0.879], ["O", 0.8659, 0.4985, 0.9029], ["O", 0.0346, 0.4952, 0.6237], ["Y", 0.6742, 0.085, 0.7547], ["Y", 0.0729, 0.325, 0.7648], ["O", 0.7974, 0.5075, 0.7895], ["O", 0.1607, 0.837, 0.9612], ["O", 0.9925, 0.8501, 0.9094], ["In", 0.7869, 0.7942, 0.7489], ["O", 0.397, 0.8152, 0.7905], ["Y", 0.7753, 0.8001, 0.9317], ["O", 0.5401, 0.4763, 0.7346], ["O", 0.821, 0.1617, 0.6241], ["O", 0.2838, 0.5046, 0.8794], ["O", 0.1844, 0.6944, 0.909], ["O", 0.1787, 0.3436, 0.9579], ["O", 0.2512, 0.9862, 0.8521], ["O", 0.0934, 0.6873, 0.8013], ["O", 0.9352, 0.8243, 0.78], ["O", 0.4094, 0.6588, 0.7339], ["O", 0.1529, 0.8134, 0.6237], ["In", 0.2738, 0.8589, 0.82], ["O", 0.3876, 0.8885, 0.6771], ["In", 0.6069, 0.3819, 0.7664], ["Y", 0.3386, 0.8451, 0.9378], ["O", 0.2919, 0.1273, 0.7333], ["In", 0.3917, 0.5041, 0.704], ["In", 0.0339, 0.814, 0.7041], ["O", 0.1538, 0.3109, 0.6209], ["In", 0.159, 0.0089, 0.9386], ["O", 0.967, 0.6272, 0.6844], ["In", 0.9656, 0.6458, 0.7634], ["In", 0.5644, 0.8469, 0.8135], ["In", 0.665, 0.0068, 0.9373], ["In", 0.9855, 0.6302, 0.6417], ["O", 0.4674, 0.3776, 0.7945], ["O", 0.7879, 0.5594, 0.8475], ["O", 0.974, 0.315, 0.9096], ["In", 0.9859, 0.1424, 0.6393], ["O", 0.3547, 0.6914, 0.6221], ["O", 0.1471, 0.1544, 0.9052], ["Y", 0.7241, 0.4429, 0.7027], ["O", 0.994, 0.0088, 0.9603], ["O", 0.3367, 0.1568, 0.625], ["Y", 0.9892, 0.6685, 0.9342], ["Y", 0.4957, 0.2588, 0.9388], ["In", 0.3042, 0.326, 0.8848], ["In", 0.4864, 0.3295, 0.6483], ["O", 0.64, 0.7141, 0.7838], ["O", 0.6688, 0.8281, 0.6237], ["In", 0.397, 0.0533, 0.7077], ["O", 0.0838, 0.1355, 0.7796], ["O", 0.8288, 0.3384, 0.6826], ["In", 0.0763, 0.5038, 0.8917], ["O", 0.2, 0.9936, 0.683], ["O", 0.8873, 0.2029, 0.7358], ["O", 0.8354, 0.6465, 0.7307], ["O", 0.5626, 0.673, 0.912], ["O", 0.4941, 0.3785, 0.9002], ["In", 0.517, 0.8525, 0.6449], ["Y", 0.071, 0.9824, 0.873], ["In", 0.1464, 0.9977, 0.7645], ["O", 0.5299, 0.2079, 0.6793], ["O", 0.6374, 0.5109, 0.6724], ["O", 0.9873, 0.5055, 0.9601], ["In", 0.8495, 0.0483, 0.7045]]}, "definitions": "The barrier for holes is the channel's valence edge less the insulator's, and that for electrons is the insulator's conduction edge less the channel's. By our own rule, the glass's valence edge passes over one filled level for every 20 anions, which in oxides usually puts it 0.2 to 0.7 eV under the highest, and with nitrogen can put it further. Its conduction edge passes over up to as many empty levels that are spread over fewer than ten atoms.", "run_times": ["r²SCAN and HSE06 on the channel's crystal (4 atoms): 11 s on 16 vCPUs (Intel Xeon).", "melt, quench and vibrations of the glass with PET-MAD, 6 runs (105 atoms): 1,404 to 2,245 s each on 4 vCPUs (AMD EPYC).", "r²SCAN relaxation of the glass in the DFT code, 6 runs (105 atoms): 129 to 662 s each on 16 vCPUs (AMD EPYC, Intel Xeon).", "levels of the glass in the DFT code, once with HSE06 and twice with dielectric-dependent PBE0, 6 runs (105 atoms): 390 to 559 s each on 16 vCPUs (Intel Xeon).", "melt and quench of the insulator on the channel with PET-MAD, 10 runs (292 atoms): 1,237 to 1,645 s each on 16 vCPUs (AMD EPYC).", "r²SCAN relaxation of the stack in the DFT code, 10 runs (382 atoms): 281 to 666 s each on 16 vCPUs (AMD EPYC, Intel Xeon)."]}